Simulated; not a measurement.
{"formula": "C7H12Cl2O", "space_group": "P-1", "property": "relaxed structure and formation energy", "method": {"name": "r²SCAN+rVV10", "program": "dft", "known_error": "On molecular and organic crystals with hydrogen in our tests, none with a Hubbard U, it put 14 formation energies 0.1 eV per atom below their measured enthalpies, and made volumes 5% too small, on average. Its competing phases and elements may have used any of our builds. Put on one zero, their energies agreed within 0.13 meV per atom in nine of ten, but about one magnetic run in fifty ended in another state."}, "notes": ["The hull is built from a list of measured and predicted phases of these elements, in the same method. Most of those were relaxed by a learned potential and then loosely by DFT, which in a few left the potential's cell as it was.", "The formation energy leaves out zero-point energy, which matters with so much hydrogen.", "The cohesive energy is relative to free atoms, and not to free molecules.", "An organic compound can lie far above the hull and still keep, since its bonds change only over high barriers.", "The groups are judged by their atoms' distances, and leave out bonds to metals.", "A label such as C1 counts that element's sites, in the structure's order.", "The formation energy is relative to graphite, H₂ molecules, O₂ molecules and Cl₂ molecules.", "Our list of phases has no other structure of this formula, so none was compared.", "In a crystal of molecules, the gap in r²SCAN+rVV10 was typically 35 to 45% narrower than by G₀W₀ in our tests."], "values": {"formation_energy_eV_per_atom": -0.266, "energy_above_hull_meV_per_atom": 129, "cohesive_energy_eV_per_atom": 4.24, "band_gap_eV": 4.13, "gap_is_direct": false, "least_direct_gap_eV": 4.18, "density_g_per_cm3": 1.42, "volume_Å3_per_atom": 9.73, "magnetic_order": "none", "covalent_groups_of_non_metals_per_formula_unit": {"C6H10O": 1, "CH2Cl2": 1}, "dimensions_of_bonding": 0, "is_polar": false, "nearest_neighbours_Å": {"C–H": 1.09, "C–O": 1.22, "C–Cl": 1.78}, "neighbours": {"C1, C2, C3, C6 and C7": "2 H at 1.09 to 1.10 Å (107 to 109° apart) and 2 C at 1.50 to 1.53 Å (C–C–C 111 to 112°)", "C4": "1 O at 1.22 Å and 2 C at 1.50 Å", "C5": "2 H at 1.09 Å (112° apart) and 2 Cl at 1.78 Å (Cl–C–Cl 112°)", "H1, H2, H3, H4, H5, H6, H7, H8, H9, H10, H11 and H12": "1 C at 1.09 to 1.10 Å", "O": "1 C at 1.22 Å", "Cl1 and Cl2": "1 C at 1.78 Å"}, "lowest_mixture_of_other_formulas": [{"formula": "CH4", "space_group": "I-43m", "share_of_atoms": 0.455, "formation_energy_eV_per_atom": -0.258, "structure_is_from": "the Materials Project"}, {"formula": "(H3O)Cl", "space_group": "R3m", "share_of_atoms": 0.227, "formation_energy_eV_per_atom": -0.969, "structure_is_from": "the Materials Project"}, {"formula": "C", "share_of_atoms": 0.227}, {"formula": "HCl", "space_group": "Cmc2_1", "share_of_atoms": 0.091, "formation_energy_eV_per_atom": -0.632, "structure_is_from": "the Materials Project"}], "energy_above_that_mixture_meV_per_atom": 129}, "measured": ["Measured at 180 K: a = 6.289 Å, b = 7.803 Å, c = 10.301 Å, α = 103.76°, β = 103.15° and γ = 98.40° (Yufit and Howard, CrystEngComm, 2012; COD 7207485). The relaxed volume is 8.4% smaller. In the measured cell, the relaxed fractional coordinates put the farthest atom 0.36 Å from its measured place.", "Measured: volume 10.62 Å³/atom (180 K, diffraction)."], "structure": {"cell": {"a": 6.151, "b": 7.404, "c": 10.18, "alpha": 102.04, "beta": 104.83, "gamma": 98.63}, "sites": [["C", "2i", 0.0411, 0.1335, 0.3225], ["C", "2i", 0.099, 0.9279, 0.8336], ["C", "2i", 0.0938, 0.7749, 0.5861], ["C", "2i", 0.3352, 0.0442, 0.8587], ["C", "2i", 0.2865, 0.5177, 0.1565], ["C", "2i", 0.3223, 0.9068, 0.6076], ["C", "2i", 0.4676, 0.9674, 0.7627], ["H", "2i", 0.0108, 1.0075, 0.8981], ["H", "2i", -0.0075, 0.7369, 0.4752], ["H", "2i", 0.0868, 0.0084, 0.3547], ["H", "2i", 0.1271, 0.8017, 0.8708], ["H", "2i", 0.1251, 0.643, 0.6123], ["H", "2i", 0.2028, 0.2304, 0.3363], ["H", "2i", 0.2409, 0.3676, 0.1045], ["H", "2i", 0.2904, 0.0336, 0.5733], ["H", "2i", 0.3506, 0.6024, 0.0936], ["H", "2i", 0.4202, 0.8391, 0.5435], ["H", "2i", 0.374, 0.9294, 0.2189], ["H", "2i", 0.5154, 0.8424, 0.7945], ["O", "2i", 0.4156, 0.1896, 0.9533], ["Cl", "2i", 0.0376, 0.591, 0.1882], ["Cl", "2i", 0.4887, 0.4447, 0.6839]], "relaxed_in": "r²SCAN+rVV10", "before_relaxation": {"source": "a measured one from the Crystallography Open Database", "space_group": "P-1", "cell": {"a": 6.289, "b": 7.803, "c": 10.301, "alpha": 103.76, "beta": 103.15, "gamma": 98.4}, "sites": [["C", "2i", 0.0433, 0.1561, 0.3275], ["C", "2i", 0.0852, 0.9004, 0.8261], ["C", "2i", 0.0955, 0.7671, 0.581], ["C", "2i", 0.309, 0.02, 0.8537], ["C", "2i", 0.3111, 0.535, 0.148], ["C", "2i", 0.3141, 0.8989, 0.6068], ["C", "2i", 0.4474, 0.9542, 0.7596], ["H", "2i", 0.006, 0.959, 0.885], ["H", "2i", 0.014, 0.741, 0.488], ["H", "2i", 0.086, 0.054, 0.353], ["H", "2i", 0.125, 0.788, 0.85], ["H", "2i", 0.134, 0.655, 0.6], ["H", "2i", 0.184, 0.239, 0.341], ["H", "2i", 0.264, 0.41, 0.0993], ["H", "2i", 0.271, 0.009, 0.5816], ["H", "2i", 0.367, 0.606, 0.094], ["H", "2i", 0.402, 0.847, 0.547], ["H", "2i", 0.422, 0.958, 0.2227], ["H", "2i", 0.49, 0.849, 0.7824], ["O", "2i", 0.3717, 0.1618, 0.9455], ["Cl", "2i", 0.0775, 0.6109, 0.1882], ["Cl", "2i", 0.4757, 0.4384, 0.6998]]}}, "notes_on_the_results": {"notes": ["DFT reaches this structure both by itself and after a learned potential has taken the relaxation's first steps. No distortion of lower symmetry was looked for, except any that an order of spins or orbitals brings, so the crystal may be unstable against one.", "Its volume ends 8% smaller than in the measured structure from which it began. The calculation leaves out thermal and zero-point expansion.", "The strongest bonds, judged by their lengths, form separate C₆H₁₀O and CH₂Cl₂ groups, and the shortest contact between those is H–H at 2.14 Å. That joins two of one kind of part, and not parts of different kinds. Between atoms other than H it is C–O at 3.11 Å.", "No moments survive from a start with parallel spins.", "The band gap is indirect, from a point near k = (0.15, 0.03, −0.04) to the zone-boundary point k = (0, 0.5, 0). The least direct gap lies at the zone-boundary point k = (0, 0.5, 0). Here k is in the reciprocal axes of the conventional cell."]}, "run_times": {"relaxation_and_ground_state": ["The learned potential PET-MAD, first guess at the structure, which DFT may not use (44 atoms): 27 s on 4 vCPUs (AMD EPYC).", "r²SCAN+rVV10 single point, 2 runs (44 atoms, 24 k-points, spin-polarised): 8 to 10 s each on 16 vCPUs (AMD EPYC).", "r²SCAN+rVV10 relaxation, 5 runs (44 atoms): from 12 s (20 k-points, 6 steps) to 60 s (24 k-points, 23 steps) on 16 vCPUs, summing to 2.2 min.", "r²SCAN+rVV10 single point with band energies, 3 runs (44 atoms, 24 k-points): from 7 s (bands at 15 k-points) to 12 s (bands at 60 k-points) on 16 vCPUs (AMD EPYC), summing to 29 s.", "Together these used 49 vCPU-minutes."]}}